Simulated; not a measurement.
{"formula": "Rb2NpPuS4", "space_group": "P2/m", "property": "band gap", "method": {"name": "HSE06, without phonons or spin–orbit coupling", "program": "dft", "known_error": "We have no test on such magnets, and in our tests on four magnetic dioxides of actinides HSE06 missed the measured gap by 0.3 eV on average."}, "notes": ["The least direct gap is taken within one spin.", "Spin–orbit coupling, which is left out, splits a partly filled f shell, and may change this gap markedly.", "Coordinates of k are in the reciprocal axes of the conventional cell.", "The remaining notes are on the crystal's structure and ground state.", "A partly filled 5f shell has several states in r²SCAN, and a calculation can end in one that is up to 0.1 eV per atom above the lowest, with another gap and another ranking of the magnetic orders.", "The ground state's moments on neptunium and plutonium are the spins alone, without the orbital moments that spin–orbit coupling brings. The real moments on neptunium and plutonium, and their order, may be quite different, or they may vanish.", "r²SCAN puts the filled 5f levels of neptunium and plutonium too high and the empty ones too low, so the real gap may be much wider than r²SCAN's.", "r²SCAN+rVV10 can choose the wrong magnetic order, or give one to a crystal that really has none."], "caution": "The crystal's structure or ground state is in some doubt; see the notes after the results.", "values": {"band_gap_eV": 1.45, "gap_type": "indirect, but nearly direct", "valence_top_at": "Γ", "conduction_bottom_at": "zone-boundary point k = (0.5, 0.5, −0.5)", "least_direct_gap_eV": 1.46, "least_direct_gap_at": "Γ", "band_gap_with_spin_orbit_eV": null}, "structure": {"cell": {"a": 7.187, "b": 4.18, "c": 7.959, "beta": 107.64}, "sites": [["Rb", "1a", 0, 0, 0], ["Rb", "1e", 0.5, 0.5, 0], ["Np", "1f", 0, 0.5, 0.5], ["Pu", "1g", 0.5, 0, 0.5], ["S", "2m", 0.2326, 0, 0.6965], ["S", "2n", 0.2683, 0.5, 0.3042]], "relaxed_in": "r²SCAN+rVV10", "starting_structure": "a calculated one from the Alexandria database"}, "ground_state": {"method": "r²SCAN+rVV10", "program": "dft", "energy_above_hull_meV_per_atom": 0, "band_gap_eV": 0.28, "band_gap_with_spin_orbit_eV": 0.28, "magnetic_order": "ferromagnetic", "kind_of_order_is_decided_in_this_method": false}, "notes_on_the_results": {"notes": ["Both edges belong to the majority spin.", "HSE06 with spin–orbit coupling isn't set up here for magnets. The change that the coupling makes in r²SCAN+rVV10 would leave a gap of 1.44 eV, but what it does to this partly filled shell there needn't hold in HSE06.", "The remaining notes are on the crystal's structure and ground state.", "The magnetic order is undecided, since the lowest states are too close to rank with confidence.", "A run with spin–orbit coupling can settle in several states, so it was started both afresh and from the saved density of a run without the coupling. The start from the density gives the values with the coupling, since it ended 84 meV per Np or Pu atom below the fresh start, which had a gap of 0.15 eV. These starts can't rule out a still lower state. Each run that read the density was on the DFT code, and its time includes a repeat of the run that saved it."]}, "run_times": {"this_property": ["HSE06 single point with band energies, 2 runs (8 atoms, 45 k-points, bands at 9 k-points, spin-polarised): 8.1 to 24 min each on 16 vCPUs (Intel Xeon).", "PBEsol+U single point, 2 runs (8 atoms, 12 k-points, spin-polarised): 8 to 55 s each on 4 vCPUs (AMD EPYC).", "PBEsol+U search for the lowest filling of the orbitals (8 atoms, 12 k-points, spin-polarised, light settings): 2.2 min on 4 vCPUs (Intel Xeon).", "Together these used 8.8 vCPU-hours."]}}